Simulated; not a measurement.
{"formula": "La3Mg2Pd2Si4", "space_group": "Immm", "property": "relaxed structure and formation energy", "method": {"name": "r²SCAN", "program": "dft", "known_error": "On alloys and other crystals with few anions or none in our tests, it missed measured formation enthalpies by 0.05 eV per atom and volumes by 1.5% on average. Its competing phases and elements may have used any of our builds. Put on one zero, their energies agreed within 0.13 meV per atom in nine of ten, but about one magnetic run in fifty ended in another state."}, "notes": ["A learned potential took the relaxation's first steps, and DFT finished it. No distortion of lower symmetry was looked for, except any that an order of spins or orbitals brings, so the crystal may be unstable against one.", "The hull is built from a list of measured and predicted phases of these elements, in the same method. Most of those were relaxed by a learned potential and then loosely by DFT, which in a few left the potential's cell as it was.", "In our tests the cohesive energies of 22 transition metals missed by 0.4 eV per atom on average, and a compound carries its elements' errors in proportion.", "The states at the Fermi level are averaged over about 0.1 eV.", "A label such as La1 counts that element's sites, in the structure's order.", "Our list of phases has no other structure of this formula, so none was compared."], "values": {"formation_energy_eV_per_atom": -0.82, "energy_above_hull_meV_per_atom": 18, "cohesive_energy_eV_per_atom": 4.65, "band_gap_eV": 0.0, "states_at_fermi_level_per_eV_per_atom": 0.43, "unenhanced_sommerfeld_coefficient_mJ_per_K2_per_mol_of_atoms": 1.02, "density_g_per_cm3": 5.41, "volume_Å3_per_atom": 22.07, "magnetic_order": "none", "dimensions_of_bonding": 3, "is_polar": false, "nearest_neighbours_Å": {"Si–Si": 2.41, "Pd–Si": 2.46, "Mg–Si": 2.74, "La–Pd": 3.21, "La–Si": 3.25}, "neighbours": {"La1": "4 Pd at 3.21 Å and 8 Si at 3.27 Å", "La2": "6 Si (2 at 3.25 and 4 at 3.27 Å), 4 Pd at 3.29 Å and 4 Mg at 3.62 Å", "Mg": "4 Si (2 at 2.74 and 2 at 2.75 Å), 4 Mg at 3.05 Å and 4 La at 3.62 Å", "Pd": "3 Si at 2.46 Å and 6 La (2 at 3.21 and 4 at 3.29 Å)", "Si1": "1 Si at 2.41 Å, 2 Pd at 2.46 Å and 6 La (2 at 3.25 and 4 at 3.27 Å)", "Si2": "1 Pd at 2.46 Å, 4 Mg (2 at 2.74 and 2 at 2.75 Å) and 4 La at 3.27 Å"}, "lowest_mixture_of_other_formulas": [{"formula": "La2PdSi3", "space_group": "P6/mmm", "share_of_atoms": 0.545, "formation_energy_eV_per_atom": -0.984, "structure_is_by_analogy": true}, {"formula": "La2MgSi2", "space_group": "P4/mbm", "share_of_atoms": 0.227, "formation_energy_eV_per_atom": -0.724, "structure_is_from": "the Materials Project"}, {"formula": "Mg2Pd", "space_group": "Fd-3m", "share_of_atoms": 0.136, "formation_energy_eV_per_atom": -0.528, "structure_is_from": "the Materials Project"}, {"formula": "MgPd", "space_group": "Pm-3m", "share_of_atoms": 0.091, "formation_energy_eV_per_atom": -0.717, "structure_is_from": "the Materials Project"}], "energy_above_that_mixture_meV_per_atom": 18}, "structure": {"cell": {"a": 4.304, "b": 4.309, "c": 26.188}, "sites": [["La", "2a", 0, 0, 0], ["La", "4j", 0.5, 0, 0.3611], ["Mg", "4i", 0, 0, 0.2497], ["Pd", "4j", 0.5, 0, 0.0909], ["Si", "4i", 0, 0, 0.4541], ["Si", "4j", 0.5, 0, 0.1848]], "relaxed_in": "r²SCAN", "before_relaxation": {"source": "a calculated one from the Open Quantum Materials Database", "space_group": "Immm", "cell": {"a": 4.267, "b": 4.323, "c": 26.203}, "sites": [["La", "2a", 0, 0, 0], ["La", "4j", 0.5, 0, 0.3607], ["Mg", "4i", 0, 0, 0.25], ["Pd", "4j", 0.5, 0, 0.0909], ["Si", "4i", 0, 0, 0.4542], ["Si", "4j", 0.5, 0, 0.1847]]}}, "notes_on_the_results": {"notes": ["The formation energy is relative to double hcp La, hcp Mg, fcc Pd (ferromagnetic in r²SCAN, unlike the real metal; the moments lower that metal by about 10 meV per Pd atom) and diamond Si.", "No lower state came from starting with parallel or opposed spins."]}, "run_times": {"relaxation_and_ground_state": ["The learned potential PET-MAD, first guess at the structure, which DFT may not use (11 atoms): 12 s on 4 vCPUs (Intel Xeon).", "r²SCAN single point, 7 runs (11 atoms): from 13 s (128 k-points, light settings) to 25 s (49 k-points, spin-polarised) on 4 vCPUs (AMD EPYC), summing to 2.3 min.", "r²SCAN single point, 5 runs: from 12 s (11 atoms, 400 k-points) to 23 s (22 atoms, 100 k-points, spin-polarised, light settings) on 16 vCPUs (AMD EPYC), summing to 98 s.", "r²SCAN relaxation, 2 runs (11 atoms): 10 s (144 k-points, 5 steps) and 21 s (400 k-points, 4 steps) on 16 vCPUs (AMD EPYC).", "r²SCAN single point with band energies (11 atoms, 200 k-points, bands at 171 k-points): 16 s on 16 vCPUs (AMD EPYC).", "Together these used 49 vCPU-minutes."]}}